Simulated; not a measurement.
{"formula": "RbY3F10", "space_group": "Fm-3m", "property": "Bader charges", "method": {"name": "r²SCAN, with Bader's analysis of the density", "program": "our DFT code", "known_error": "In our tests on over 100 crystals, our DFT code's and VASP's mean charges of an element differed by 0.01 e in the median, and by about 0.3 e at most, in perchlorates, where our DFT code's match a calculation with all the electrons."}, "notes": ["A Bader charge is not an oxidation state: in a salt it's usually smaller, and in an alloy it also counts how the atoms share the space.", "Our own script averages the atoms' charges, and gives any maximum of the density on a bond between two like atoms of a non-metal or metalloid to those atoms.", "The remaining notes are on the crystal's structure and ground state.", "The gap of a halide in r²SCAN is typically 25 to 35% too narrow, by our tests."], "values": {"mean_charges_e": {"Rb": 0.92, "Y": 2.41, "F": -0.82}, "mean_basin_volumes_Å3": {"Rb": 23.1, "Y": 11.7, "F": 13.6}}, "structure": {"cell": {"a": 11.589}, "sites": [["Rb", "8c", 0.25, 0.25, 0.25], ["Y", "24e", 0.2599, 0, 0], ["F", "32f", 0.3893, 0.3893, 0.3893], ["F", "48h", 0, 0.1655, 0.1655]], "relaxed_in": "r²SCAN", "starting_structure": "a calculated one from the Materials Cloud three-dimensional crystals database, as copied in the data set Massive Atomic Diversity"}, "ground_state": {"method": "r²SCAN", "program": "our DFT code", "energy_above_hull_meV_per_atom": 0, "magnetic_order": "none"}, "run_times": {"this_property": ["Our DFT code, r²SCAN single point with Bader charges (28 atoms, 5×5×5 k-mesh): 15 s on 4 vCPUs (AMD EPYC)."]}}